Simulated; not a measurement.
{"formula": "LiCe2CuO2Te2", "space_group": "P-4m2", "property": "magnetic ground state among collinear orders", "method": {"name": "r²SCAN", "program": "dft", "known_error": "On compounds of Ce, Yb and the actinides in our tests, it told rightly whether a magnet has a net moment or is an antiferromagnet in 29 of 41, and gave moments to 30 of 43 that have no magnetic order. Its competing phases and elements may have used any of our builds. Put on one zero, their energies agreed within 0.13 meV per atom in nine of ten, but about one magnetic run in fifty ended in another state."}, "notes": ["The moments are spins alone, and a site's is that within a sphere whose radius is about 0.4 of its atom's shortest bond.", "The values with spin–orbit coupling rest on a further run, with no atom moved and the spins started along c. All the others leave it out. A small change in Ce's spin doesn't show that the coupling matters little.", "r²SCAN leaves the 4f electron of trivalent Ce at the Fermi level, which can make an insulator a metal. A partly filled 4f shell has several states in r²SCAN, and a calculation can end in one that is up to 0.1 eV per atom above the lowest.", "Beside the open 4f shell of trivalent Ce, Eu or Yb, the gap in r²SCAN usually opens at the 4f levels, and was 4 to 8 times too narrow in our tests on five oxides.", "The moment on Ce is the spin alone, without the orbital moment, which opposes the spin and is usually larger."], "caution": "Some of these results are doubtful; see the notes after them.", "structure": {"cell": {"a": 4.166, "c": 9.414}, "sites": [["Li", "1a", 0, 0, 0], ["Ce", "2g", 0, 0.5, 0.3778], ["Cu", "1b", 0.5, 0.5, 0], ["O", "1c", 0.5, 0.5, 0.5], ["O", "1d", 0, 0, 0.5], ["Te", "2g", 0, 0.5, 0.8229]], "relaxed_in": "r²SCAN", "starting_structure": "a calculated one from the Open Quantum Materials Database"}, "values": {"magnetic_order": "antiferromagnetic", "kind_of_order_is_decided_in_this_method": false, "net_moment_μB_per_formula_unit": 0.0, "site_moments_μB": {"Ce": [0.94, -0.94]}, "with_spin_orbit": {"sizes_of_spin_moments_μB": {"Ce": 0.93}}, "without_it_on_the_same_k_points": {"sizes_of_spin_moments_μB": {"Ce": 0.94}}, "list_of_orders": [{"order": "the ground state's order (spins opposed in half of the Ce–Ce pairs at 3.74 Å, half at 4.15 Å and half at 7.71 Å)", "energy_meV_per_magnetic_atom": -92}, {"order": "parallel spins", "energy_meV_per_magnetic_atom": 0}, {"order": "spins opposed in none of the Ce–Ce pairs at 3.74 Å, none at 4.15 Å and all at 7.71 Å", "energy_meV_per_magnetic_atom": 0.6}, {"order": "spins opposed in all of the Ce–Ce pairs at 3.74 Å, none at 4.15 Å and none at 7.71 Å", "energy_meV_per_magnetic_atom": 3.9}]}, "ground_state": {"method": "r²SCAN", "program": "dft", "energy_above_hull_meV_per_atom": 9}, "notes_on_the_results": {"notes": ["By their coarse meshes of k-points, the list's energies can be several meV off.", "The magnetic order is undecided, since the states that were compared may fill their orbitals differently. The values are for the one that ends lowest. Spins are opposed in half of the Ce–Ce pairs at 3.74 Å and in half at 4.17 Å.", "This is the lowest state found from eight collinear starts. The list's distances and energies, per Ce, are from rougher runs with fewer k-points, on the structure relaxed from parallel spins. With the two compared states relaxed and with the full k-points, this state lies 94 meV per Ce below parallel spins. The list leaves out further states, from +4.0 up.", "In our runs on such 4f spins, the parallel order and the best opposed one mostly lie within a few meV, so a difference this large probably comes from another filling of the 4f orbitals. So the order is in doubt."]}}